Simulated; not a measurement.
{"formula": "In2O3", "space_group": "Ia-3", "property": "a dopant's or impurity's charge states, levels and formation energy", "of": {"defect": "K on In's site", "site": ["In", "8a", 0, 0, 0]}, "series": ["Guests on In's site in In2O3 (Ia-3)", "K on In's site in different crystals"], "results": {"r²SCAN": {"method": {"name": "r²SCAN supercell at one k-point, searched from several starting structures in PBEsol, corrected for its size, and set against HSE06's band edges, with the energies of the states that are stable or nearly so from a larger supercell of 160 atoms", "program": "VASP 6.6.1 for the supercells and the alignment of the band edges, and our DFT code for the host's permittivities, gap in HSE06 and competing phases, with our own scripts for the search, the relaxations and the size correction", "known_error": "As it's run here, against 16 measured levels of s and p elements on a site (12 in Si or Ge), this method was 0.09 eV off on average, or 7% of the gap (34% at worst), where guessing mid-gap is 31% off. That passed our mark. It gave no value for 2 more. The tests of the method as it's run here weren't blind: the calculation, and our rules for which values count, were refined after results on those cases had been seen, though nothing was fitted to them. Localised holes have come out as much as 0.8 eV too deep, which for Zn in Ga₂O₃ was 108% of the measured depth. Formation energies were checked only for 8 interstitial 3d metals in Si, and were 0.43 eV (16%) from measured ones on average, and mostly too low.", "formation_energies": "They are VASP's, all raised by 0.02 eV, which is our DFT code's difference from it on single points at a charge of −2, each with its own elements. That is because VASP's PAW files here are lighter."}, "values": {"host_band_gap_in_HSE06_eV": 2.6, "stable_charges": null, "transition_levels": [{"charges": "+2/+1", "above_valence_band_eV": null, "below_conduction_band_eV": null}, {"charges": "+1/0", "above_valence_band_eV": null, "below_conduction_band_eV": null}, {"charges": "0/-1", "above_valence_band_eV": null, "below_conduction_band_eV": null}, {"charges": "-1/-2", "rests_on": "the carrier's orbital in the distorted cell without it, which avoids self-interaction", "above_valence_band_eV": 1.46, "below_conduction_band_eV": 1.15, "kind": "hole localised at the defect"}], "formation_energy_with_fermi_level_at_valence_band_top_eV": {"+2": null, "+1": 3.96, "0": null, "-1": 5.82, "-2": 7.28}, "formation_energy_with_fermi_level_in_mid_gap_eV": 4.52, "growth_for_these_energies": {"favours_the_defect": "most", "chemical_potentials_from_elements_at_0_K_eV": {"K": -2.09, "In": -2.98}, "in_equilibrium_with": ["O₂ gas at 1000 K and 1 bar", "solid KInO₂ from the Materials Project"]}, "unpaired_electrons": {"+2": 0, "+1": 1, "0": 2, "-1": 1, "-2": 0}, "capture_of_a_carrier": {"charge_before": -1, "captures": "electron", "zero_phonon_line_eV": 1.14, "relaxation_energy_eV": 0.87, "mean_phonon_energy_meV": 47, "huang_rhys_factor": 18.4, "classical_barrier_to_nonradiative_capture_eV": 0.02, "emission_peak_if_radiative_eV": null, "emission_width_at_300_K_eV": null}}, "bader_charges": {"method": "Bader's partition of r²SCAN's density in our DFT code, on VASP's structures and spins, in units of e. They are usually much smaller than formal charges.", "by_the_cell's_charge": {"+3": {"guest": 0.82, "atom_that_it_replaces": 1.96, "nearest_neighbours": [{"element": "O", "count": 6, "mean_charge": -0.88, "in_the_perfect_crystal": -1.3}]}, "+1": {"guest": 0.81, "atom_that_it_replaces": 1.96, "nearest_neighbours": [{"element": "O", "count": 6, "mean_charge": -1.0, "in_the_perfect_crystal": -1.3}]}, "0": {"guest": 0.82, "atom_that_it_replaces": 1.96, "nearest_neighbours": [{"element": "O", "count": 6, "mean_charge": -1.22, "in_the_perfect_crystal": -1.3}]}, "−2": {"guest": 0.8, "atom_that_it_replaces": 1.96, "nearest_neighbours": [{"element": "O", "count": 6, "mean_charge": -1.31, "in_the_perfect_crystal": -1.3}]}}}, "second_code": {"method": "Our DFT code repeated the stable states in r²SCAN as single points on VASP's structures and spins, with its own PAW files and its own energies of the elements. It then searched each for a lower electronic state, with the spin free and the atoms held. The structures, the band edges, any change in a larger supercell and any hydrogen-like estimate are taken from the first calculation, so those aren't checked. For a localised carrier only the closed shell at its structure was repeated, since its energy is taken from that.", "levels_above_valence_band": {"(−1/−2)": {"VASP_eV": 1.46, "dft_eV": 1.43, "difference_as_percent_of_the_gap": -1.0}}, "formation_energy_from_the_elements_in_mid_gap": {"VASP_eV": 5.39, "dft_eV": 5.42, "difference_as_percent": 0.4}, "search_by_charge": {"+3": "It found no state more than 0.05 eV lower.", "+1": "It found no state more than 0.05 eV lower.", "0": "It found no state more than 0.05 eV lower.", "−2": "It found no state more than 0.05 eV lower."}}}, "HSE06": {"method": {"name": "HSE06 supercell at one k-point, with the atoms relaxed from where r²SCAN left them after a search in PBEsol, and also from where the other hybrid did, and corrected for its size, with r²SCAN's changes of energy in a larger supercell of 160 atoms", "program": "Our DFT code, after the semilocal runs in VASP 6.6.1, with our own scripts for the search, the relaxations and the size correction", "known_error": "As it's run here, against 18 measured levels of s and p elements on a site (13 in Si or Ge), this method was 0.08 eV off on average, or 9% of the gap (36% at worst), and mostly too high, where guessing mid-gap is 32% off. That passed our mark. The tests of the method as it's run here weren't blind: the calculation, and our rules for which values count, were refined after results on those cases had been seen, though nothing was fitted to them. It usually binds a localised hole less deeply than the study in r²SCAN does."}, "values": {"host_band_gap_eV": 2.61, "stable_charges": null, "transition_levels": [{"charges": "+1/-2", "above_valence_band_eV": 1.2, "below_conduction_band_eV": 1.4}]}}, "DD-RSH-CAM": {"method": {"name": "DD-RSH-CAM supercell at one k-point, with the atoms relaxed from where r²SCAN left them after a search in PBEsol, and also from where the other hybrid did, and corrected for its size, with r²SCAN's changes of energy in a larger supercell of 160 atoms", "program": "Our DFT code, after the semilocal runs in VASP 6.6.1, with our own scripts for the search, the relaxations and the size correction", "known_error": "As it's run here, against 16 measured levels of s and p elements on a site (13 in Si or Ge), this method was 0.10 eV off on average, or 10% of the gap (42% at worst), and mostly too high, where guessing mid-gap is 31% off. That passed our mark. It gave no value for 2 more. The tests of the method as it's run here weren't blind: the calculation, and our rules for which values count, were refined after results on those cases had been seen, though nothing was fitted to them. Localised holes have come out over 1 eV too deep, which for Li in MgO is over 150% of the measured depth."}, "values": {"host_band_gap_eV": 3.68, "stable_charges": null, "transition_levels": [{"charges": "+1/-1", "above_valence_band_eV": 2.01, "below_conduction_band_eV": 1.67}, {"charges": "-1/-2", "above_valence_band_eV": 2.25, "below_conduction_band_eV": 1.42}]}}}, "formation_energy_from_the_elements_in_mid_gap": {"about": "The guest comes from its element at 0 K, and any atom that it replaces returns to its own, so no compound limits their chemical potentials. The Fermi level is in the middle of HSE06's gap, and each method has its own lowest charge there. The elements have r²SCAN's structures and magnetic orders in each method, but for weak moments and moves worth under 0.05 eV, and any change that r²SCAN found in a larger supercell is added in each. Unless it's noted otherwise, the r²SCAN and rev-vdW-DF2 values are VASP's, shifted by our DFT code's difference from it on single points in r²SCAN. The HSE06 value comes from the same code and supercells as its levels, with no dispersion forces. The rev-vdW-DF2 value comes from single points in VASP on r²SCAN's structures and spins, at each charge within 0.5 eV of the lowest in r²SCAN. HSE06's and rev-vdW-DF2's formation energies haven't been checked against measurements.", "r²SCAN": {"program": "VASP, shifted towards our DFT code", "charge": -1, "energy_eV": 5.42}, "HSE06": {"no_value": "It isn't settled in this method."}, "rev-vdW-DF2": {"no_value": "In r²SCAN the state in mid-gap has a localised carrier that this functional isn't expected to hold, so it wasn't run."}}, "explaining_quantities": {"about": "These are for the first supercell, and the charges that came out stable, except those whose energy is only an estimate. Each functional relaxes from the last one's structure, and stops once it's predicted to gain under 8 meV more (16 in r²SCAN, after its first step), so distances may be a few hundredths of an Å off its own minimum, or still the last one's. One k-point can split bonds that should be equal, by as much as 6% for a soft centre in a narrow gap, and so a splitting of that size doesn't show a real distortion. A guest's move off its site may be false too. Orbitals are Kohn–Sham ones at the supercell's one k-point, which misses the band edges, and count from that functional's own valence-band top with no correction for the cell's charge, so they aren't transition levels. The nearest atoms needn't all be bonded.", "host_band_edges_on_r²SCAN's_structure_with_the_mean_potentials_aligned": {"r²SCAN": {"valence_band_top_eV": 0.0, "conduction_band_bottom_eV": 1.66}, "HSE06": {"valence_band_top_eV": -0.75, "conduction_band_bottom_eV": 1.85}}, "host_static_permittivity_in_r²SCAN_principal_values": [10.5, 10.5, 10.5], "r²SCAN": {"moments_and_shares": "within VASP's atomic spheres", "nearest_atoms_of_the_replaced_atom_Å": {"O": [2.18, 2.18, 2.18, 2.18, 2.18, 2.18]}, "by_charge": {"+3": {"is_settled": false, "nearest_atoms_Å": {"O": [2.41, 2.42, 2.44, 2.65, 2.66, 2.87, 3.0]}, "largest_move_of_a_host_atom_Å": 2.0, "the_cell's_moment_μB": 1, "moment_on_the_guest_μB": 0.0, "highest_filled_orbital": {"eV": 0.06, "percent_on_the_guest": 1}, "lowest_empty_orbital": {"eV": 0.65, "percent_on_the_guest": 0}}, "+1": {"is_settled": false, "nearest_atoms_Å": {"O": [2.38, 2.4, 2.47, 2.5, 2.69, 2.77]}, "guest_off_its_site_Å": 0.93, "largest_move_of_a_host_atom_Å": 1.44, "the_cell's_moment_μB": 1, "moment_on_the_guest_μB": 0.0, "highest_filled_orbital": {"eV": 0.19, "percent_on_the_guest": 1}, "lowest_empty_orbital": {"eV": 0.89, "percent_on_the_guest": 1}}, "0": {"is_settled": false, "nearest_atoms_Å": {"O": [2.51, 2.52, 2.52, 2.52, 2.52, 2.53]}, "guest_off_its_site_Å": 0.02, "largest_move_of_a_host_atom_Å": 0.37, "the_cell's_moment_μB": 2, "moment_on_the_guest_μB": 0.0, "highest_filled_orbital": {"eV": 0.19, "percent_on_the_guest": 1}, "lowest_empty_orbital": {"eV": 0.22, "percent_on_the_guest": 1}}, "-1": {"is_settled": false, "nearest_atoms_Å": {"O": [2.48, 2.49, 2.49, 2.5, 2.5, 2.51]}, "guest_off_its_site_Å": 0.11, "largest_move_of_a_host_atom_Å": 0.4, "percent_of_the_trapped_carrier_on_the_guest": 3}, "-2": {"is_settled": false, "nearest_atoms_Å": {"O": [2.49, 2.49, 2.49, 2.49, 2.49, 2.5]}, "guest_off_its_site_Å": 0.01, "largest_move_of_a_host_atom_Å": 0.33, "the_cell's_moment_μB": 0, "highest_filled_orbital": {"eV": 0.3, "percent_on_the_guest": 1}, "lowest_empty_orbital": {"eV": 2.84, "percent_on_the_guest": 1}}}}, "HSE06": {"moments_and_shares": "Hirshfeld's and Voronoi's, in our DFT code", "nearest_atoms_of_the_replaced_atom_Å": {"O": [2.18, 2.18, 2.18, 2.18, 2.18, 2.18]}, "by_charge": {"+4": {"is_settled": false, "nearest_atoms_Å": {"O": [2.4, 2.41, 2.41, 2.75, 2.84, 2.86, 2.97]}, "guest_off_its_site_Å": 1.3, "largest_move_of_a_host_atom_Å": 2.15, "the_cell's_moment_μB": 0, "highest_filled_orbital": {"eV": -0.08, "percent_on_the_guest": 0}, "lowest_empty_orbital": {"eV": 3.25, "percent_on_the_guest": 1}}, "+1": {"is_settled": false, "nearest_atoms_Å": {"O": [2.37, 2.38, 2.44, 2.48, 2.69, 2.82]}, "guest_off_its_site_Å": 0.9, "largest_move_of_a_host_atom_Å": 1.51, "the_cell's_moment_μB": 1, "moment_on_the_guest_μB": 0.01, "highest_filled_orbital": {"eV": 0.17, "percent_on_the_guest": 1}, "lowest_empty_orbital": {"eV": 2.76, "percent_on_the_guest": 1}}, "-2": {"is_settled": false, "nearest_atoms_Å": {"O": [2.51, 2.51, 2.51, 2.51, 2.51, 2.51]}, "guest_off_its_site_Å": 0.0, "the_cell's_moment_μB": 0, "highest_filled_orbital": {"eV": 0.28, "percent_on_the_guest": 0}, "lowest_empty_orbital": {"eV": 3.79, "percent_on_the_guest": 0}}}}, "DD-RSH-CAM": {"moments_and_shares": "Hirshfeld's and Voronoi's, in our DFT code", "nearest_atoms_of_the_replaced_atom_Å": {"O": [2.18, 2.18, 2.18, 2.18, 2.18, 2.18]}, "by_charge": {"+4": {"is_settled": false, "nearest_atoms_Å": {"O": [2.41, 2.43, 2.47, 2.63, 2.64, 2.94]}, "guest_off_its_site_Å": 0.92, "largest_move_of_a_host_atom_Å": 2.03, "the_cell's_moment_μB": 0, "highest_filled_orbital": {"eV": 0.12, "percent_on_the_guest": 1}, "lowest_empty_orbital": {"eV": 4.41, "percent_on_the_guest": 1}}, "+1": {"is_settled": false, "nearest_atoms_Å": {"O": [2.38, 2.38, 2.45, 2.46, 2.71, 2.83]}, "guest_off_its_site_Å": 0.85, "largest_move_of_a_host_atom_Å": 1.6, "the_cell's_moment_μB": 1, "moment_on_the_guest_μB": 0.01, "highest_filled_orbital": {"eV": 0.17, "percent_on_the_guest": 0}, "lowest_empty_orbital": {"eV": 4.64, "percent_on_the_guest": 1}}, "-1": {"is_settled": false, "nearest_atoms_Å": {"O": [2.5, 2.51, 2.51, 2.52, 2.53, 2.54]}, "guest_off_its_site_Å": 0.02, "largest_move_of_a_host_atom_Å": 0.41, "the_cell's_moment_μB": 1, "moment_on_the_guest_μB": 0.01, "highest_filled_orbital": {"eV": 0.23, "percent_on_the_guest": 0}, "lowest_empty_orbital": {"eV": 3.96, "percent_on_the_guest": 2}}, "-2": {"is_settled": false, "nearest_atoms_Å": {"O": [2.52, 2.52, 2.52, 2.52, 2.52, 2.52]}, "guest_off_its_site_Å": 0.0, "largest_move_of_a_host_atom_Å": 0.35, "the_cell's_moment_μB": 0, "highest_filled_orbital": {"eV": 0.27, "percent_on_the_guest": 0}, "lowest_empty_orbital": {"eV": 4.89, "percent_on_the_guest": 0}}}}}, "structure": {"host": {"relaxed_in": "r²SCAN", "relaxed_by": "our DFT code", "cell": {"a": 10.157}, "sites": [["In", "8a", 0, 0, 0], ["In", "24d", 0.2839, 0, 0.25], ["O", "48e", 0.0954, 0.1401, 0.6322]], "starting_structure": "a measured one from the Crystallography Open Database"}, "defect_in_r²SCAN": {"supercell_vectors_Å": [[0.0, 0.0, -10.157], [0.0, 10.157, 0.0], [10.157, 0.0, 0.0]], "the_16_nearest_atoms_from_the_guest_by_charge_Å": {"+3, not settled": [["O", -1.03, 1.95, -0.97], ["O", -1.16, -0.85, 1.95], ["O", 2.29, 0.42, 0.75], ["O", 2.07, 1.66, -0.08], ["O", 1.67, 0.47, 2.02], ["O", -0.34, -2.78, -0.64], ["O", -0.83, -0.3, -2.87], ["O", -0.63, 2.21, 2.03], ["In", 0.43, -2.0, -2.39], ["In", -2.13, -2.24, 0.74], ["In", -2.47, 0.74, -1.91], ["O", -3.17, -0.64, -0.29], ["In", 2.89, 0.72, -1.95], ["In", 0.3, -1.95, 2.97], ["In", -2.11, 2.96, 0.55], ["In", 0.39, 3.3, -1.59]], "+1, not settled": [["O", -1.82, 1.2, 0.95], ["O", 1.07, -1.83, 1.11], ["O", 1.19, 1.11, -1.86], ["O", -0.66, -1.01, -2.18], ["O", -1.5, 0.07, -2.23], ["O", -2.0, -1.85, 0.48], ["O", 0.78, 0.46, 3.0], ["O", 3.05, 0.83, 0.39], ["O", 0.44, 3.07, 0.76], ["In", 2.41, -0.53, 2.03], ["In", -0.59, 2.1, 2.37], ["In", 2.08, 2.48, -0.59], ["In", -2.76, -0.47, 1.94], ["In", -0.57, -3.05, 1.6], ["In", -0.33, 2.17, -2.87], ["In", 2.22, -2.85, -0.3]], "0, not settled": [["O", -1.62, -1.46, 1.24], ["O", -1.46, 1.25, -1.62], ["O", 1.25, -1.62, -1.46], ["O", 1.48, -1.22, 1.63], ["O", 1.64, 1.48, -1.23], ["O", -1.23, 1.64, 1.47], ["In", -0.04, -2.57, 2.24], ["In", -2.23, 0.06, 2.59], ["In", 2.59, -2.23, 0.06], ["In", 2.25, -0.04, -2.58], ["In", -2.57, 2.26, -0.05], ["In", 0.05, 2.6, -2.23], ["In", -2.55, -2.88, 0.04], ["In", -2.89, 0.05, -2.56], ["In", 0.05, -2.55, -2.89], ["In", 2.91, -0.02, 2.57]], "-1, not settled": [["O", -1.58, -1.42, 1.29], ["O", -1.43, 1.29, -1.57], ["O", -1.11, 1.65, 1.5], ["O", 1.64, 1.52, -1.11], ["O", 1.31, -1.62, -1.39], ["O", 1.52, -1.13, 1.65], ["In", 0.01, -2.48, 2.29], ["In", -2.49, 2.28, 0.02], ["In", -2.16, 0.12, 2.61], ["In", 0.08, 2.63, -2.15], ["In", 2.3, 0.13, -2.51], ["In", 2.69, -2.21, 0.21], ["In", -2.52, -2.82, 0.1], ["In", -2.85, 0.1, -2.49], ["O", -0.9, -3.48, -1.26], ["In", 0.05, -2.52, -2.89]], "-2, not settled": [["O", 1.47, -1.2, 1.62], ["O", -1.2, 1.62, 1.47], ["O", 1.62, 1.47, -1.2], ["O", 1.19, -1.62, -1.47], ["O", -1.47, 1.19, -1.62], ["O", -1.62, -1.48, 1.19], ["In", -2.21, 0.04, 2.54], ["In", -2.55, 2.2, -0.04], ["In", 2.54, -2.21, 0.04], ["In", -0.04, -2.55, 2.2], ["In", 0.04, 2.54, -2.21], ["In", 2.21, -0.04, -2.55], ["In", 2.88, -0.03, 2.55], ["In", -0.03, 2.55, 2.88], ["In", 2.55, 2.88, -0.03], ["In", -2.89, 0.03, -2.55]]}}}, "notes": {"on all the methods": ["Charges from +4 to −2 were calculated, in a supercell of 80 atoms whose images lie 10.2 Å apart. There, at one mean-value k-point, away from Γ, VASP relaxed 144 defect structures with PBEsol, and then, with r²SCAN, the best at each charge that the defect held. A relaxation stops, often at its first step in the second functional, once it is predicted to gain under 4 meV more in the first or 8 meV in the second (16 after its first step), and that gain is counted. One that runs out of steps may have up to 50 meV left. The size correction (after Kumagai and Oba) uses a static permittivity of 10.5. Of the structures in PBEsol, 48 began from random distortions on the reported site, at charges of +3, +2, +1, 0, −1 and −2, and six of these came to no usable end. Where PBEsol left other forms near the best there, the lowest few were relaxed in r²SCAN too. Last, four in PBEsol began from the best structure of a nearby charge. That stage found no clearly lower state that is counted. Each of two sites of In had its own search through the charges. The numbers here are for the site In1, on which the defect costs least in PBEsol at a charge of −2.", "The levels on the other site are only for information, and are from r²SCAN's energies in the first supercell, counted from HSE06's valence-band top. On In2 it costs 0.13 eV more in mid-gap, and has (0/−1) unsettled at 1.02 eV; (−1/−2) at 1.66 eV.", "Only the nearest neighbours are listed, so longer bonds may be left out.", "An element's sites are numbered in the order in which the structure lists them.", "Every value leaves out spin–orbit coupling, which in r²SCAN hardly changes the host's gap.", "The host was relaxed with its symmetry kept. On a coarser k-mesh that both codes took, VASP's gap with the supercell's PAW files differs from our DFT code's in HSE06 by +0.003 eV (+0.1%), and in DD-RSH-CAM by −0.003 eV (−0.1%).", "DD-RSH-CAM's share of exact exchange comes from the electronic permittivity in r²SCAN, and wasn't made self-consistent. Fitted to the screening in the random-phase approximation on r²SCAN's bands, its inverse range is 1.40 Å⁻¹.", "The search can still miss a lower structure. In 91 settled defects of a random sample, twelve further random starting structures at each charge that they held lowered the least energy at some Fermi level by over 0.1 eV in 11, in r²SCAN's first supercell. The median of those falls was 0.4 eV (17% of the gap), and the largest 1.9 eV. Counting unstable charges too, 27 of 424 states fell by over 0.1 eV. This record's values include no such further random structures.", "To scale any error here, 0.1 eV is 3.8% of this crystal's gap in HSE06. The tests and other runs of ours that the methods' notes cite mostly used earlier builds of the programs."], "on r²SCAN": ["Aligned by the mean electrostatic potential, HSE06's valence-band top lies 0.75 eV below r²SCAN's, and its conduction-band bottom 0.19 eV above r²SCAN's, whose gap is 1.66 eV with the supercell's settings. Unless it is said below, a deep level stays put while those edges move, so its depth changes by that edge's shift.", "With r²SCAN, VASP also relaxed the states that are stable or nearly so in a larger supercell, of 160 atoms whose images lie 14.4 Å apart, and corrected them likewise. That changed their energies by +0.08 eV at +3, +0.12 eV at +2, −0.09 eV at +1, +0.10 eV at 0, +0.02 eV at −1, +0.03 eV at −1 with the hole trapped and −0.06 eV at −2. The results include those changes, while the structures and the relaxation that follows a capture are the first cell's. Any other charge takes the change of the nearest one that was repeated without a trapped carrier. Counting from the valence-band top, the first cell alone gave (+3/+1) at 0.28 eV; (+1/0) at 0.72 eV; (0/−1) unsettled at 1.02 eV; (−1/−2) at 1.56 eV. Not all of that is settled. A still larger cell might move (+1/0) by up to as much again, either way.", "The level (0/−1) isn't settled, since if the localised hole comes out too deep, it comes out too near the valence band. The crossing (0/−2) doesn't depend on that, and lies 1.20 eV above the valence-band top. At the level (−1/−2) the hole is localised on a single O (one with 3 In and 1 K neighbours). Its energy is taken from the orbital that it empties, in the distorted cell with that orbital filled, since r²SCAN would spread it out, and moves with the valence-band top from r²SCAN to HSE06. It isn't clear whether one of its orbitals shifts with a band edge from r²SCAN to HSE06, which leaves its donor level unsettled.", "At a charge of −2, it has 6 O at 2.49 Å, where In had 6 O at 2.18 Å. At a charge of 0, with two unpaired electrons, it has 6 O at 2.52 Å, where In had 6 O at 2.18 Å. At a charge of +1, with one unpaired electron and 88% of the atoms' spin on two O, it has 6 O at 2.38 to 2.77 Å, where In had 6 O at 2.18 Å, and lies 0.9 Å off the site, and one O atom has moved 1.4 Å off its site, and two O have formed a bond of 1.37 Å. At a charge of +3, with one unpaired electron and 67% of the atoms' spin on one O, it has 6 O at 2.41 to 2.87 Å, where In had 6 O at 2.18 Å (of which 1 O is now 3.07 Å away), and lies 1.1 Å off the site, and one O atom has moved 2.0 Å off its site, and two O have formed a bond of 1.41 Å. At a charge of −1 the defect has the localised hole. 69% of its orbital is on one O, with 10% on another O nearby. The first O's 3 bonds to In, of 2.05 to 2.16 Å, lengthen by between 0.08 and 0.15 Å, and its bond to K, of 2.49 Å, hardly changes.", "At a charge of +2 it or the atoms near it can rearrange, but the best such structure that was found misses being stable by 0.42 eV where it comes nearest: it has 6 O at 2.41 to 2.79 Å, where In had 6 O at 2.18 Å, and lies 0.9 Å off the site, and one O atom has moved 2.0 Å off its site, and two O have formed a bond of 1.39 Å.", "At a charge of −1 the defect can capture an electron from the conduction-band bottom, which frees 1.14 eV. The atoms then move, by 2.7 amu^½ Å in mass-weighted distance, and give 0.87 eV to phonons, so the emission peaks at 0.27 eV. Of that relaxation, 0.27 eV is the correction for the cell's size, mostly for the ions' polarisation beyond it. The motion and its forces are only those within the cell. By the forces that set off that motion, the phonons' mean energy is 47 meV, and so the Huang–Rhys factor is 18. That makes the band 0.48 eV wide at half its height in the cold, and 0.56 eV at 300 K. The two states' parabolas cross 0.02 eV up, which is the classical barrier to capture without light. Any error in HSE06's gap passes into these energies. Stiff modes rule the phonons' mean energy, so the Huang–Rhys factor is a lower bound. By these energies so much of what the capture frees goes to phonons that it would hardly give light, so its peak and width are only for information. In our tests of an earlier version of this method in GaN, emission peaks were 0.15 to 0.9 eV too low, or 4 to 26% of its gap.", "The closed shell at a charge of +2 came out unstable beside a stable open one, from whose structure it may not have been started. So a lower form or spin of it may have been missed, and its energy and levels aren't settled. At a charge of +3, some of the holes are in a bond between the host's own O atoms. In r²SCAN the lowest such bond that we found in the perfect crystal, calculated likewise, has its own level (+2/0) 0.33 eV above the valence-band top. The defect's state in r²SCAN lies 0.27 eV higher than it would with such holes in such bonds far away, so they are taken as the host's, and that method counts no charge from +3 up. By this method a hole also traps itself in the perfect crystal, by 0.34 eV, so no more than the rest of its depth binds it to the defect. Whether a charge more positive than +2 is stable isn't known, since that turns on an energy that this method can't give.", "These numbers aren't settled, and are only for information. The charges that came out stable are +3, +1, 0, −1 and −2. With the Fermi level at the valence-band top, the formation energy came out at 5.25 eV at a charge of +4, 3.58 eV at +3, 4.19 eV at +2 and 4.87 eV at 0. Counted from the valence-band top, the runs put the level (+3/+1) at 0.19 eV, the level (+1/0) at 0.92 eV and the level (0/−1) at 0.95 eV.", "O₂ is taken as no richer than at 1000 K and 1 bar, and all else is at 0 K.", "HSE06 often makes so wide a gap too narrow, by a few tenths of an eV or, in the widest, by over 2 eV, so levels may lie further from one edge or both than is given, and one just inside the true gap may be missed. The edges' error also passes into the formation energies of charged states, and of those with a shallow or localised carrier.", "The chemical potentials rest on energies at 0 K in r²SCAN, by our DFT code, of the elements, the host and any competing phases, each relaxed within its symmetry and searched for lower magnetic states in small cells. Those phases were picked from lists of known and predicted crystals by earlier calculations and learned potentials' estimates, so one may have been missed. Unmeasured cells that seem to be only the host with a little of the guest weren't counted.", "The potentials depend on a compound of which our lists have no measured structure. If it isn't really so stable, the defect would usually cost less.", "Between the charges +3 and +1 this K's Bader charge changes by only 0.01 e, so the carriers that make that difference probably lie mostly on the host's atoms.", "Between the charges +1 and 0 this K's Bader charge changes by only 0.01 e, so the carriers that make that difference probably lie mostly on the host's atoms.", "Between the charges 0 and −2 this K's Bader charge changes by only 0.02 e, so the carriers that make that difference probably lie mostly on the host's atoms."], "on HSE06": ["Our DFT code then relaxed the perfect cell and nine of the defect's structures in HSE06, on the same lattice. The perfect cell's atoms hardly moved. The valence-band top and the gap of 2.61 eV are HSE06's by our DFT code for the crystal's own cell, whose atoms were relaxed likewise, but on a k-mesh and with its symmetry kept. That hardly changed the gap.", "The study in r²SCAN has these doubts. The closed shell at a charge of +2 came out unstable beside a stable open one, from whose structure it may not have been started. So a lower form or spin of it may have been missed, and its energy and levels aren't settled. At a charge of +3, some of the holes are in a bond between the host's own O atoms. In r²SCAN the lowest such bond that we found in the perfect crystal, calculated likewise, has its own level (+2/0) 0.33 eV above the valence-band top. The defect's state in r²SCAN lies 0.27 eV higher than it would with such holes in such bonds far away, so they are taken as the host's, and that method counts no charge from +3 up. By this method a hole also traps itself in the perfect crystal, by 0.34 eV, so no more than the rest of its depth binds it to the defect. Whether a charge more positive than +2 is stable isn't known, since that turns on an energy that this method can't give. The hybrid started only from its structures and what those became in the other hybrid, so a level beside a charge of +2 isn't settled here either.", "A charge of +4 isn't counted, since its last carriers may belong to the host, and stay near the defect only in so small a cell. But it may be a real state of the defect.", "At each structure's end our DFT code searched for a lower electronic state, with the net spin free. The atoms were held in that search, so it can miss a state that is lower only once they have moved. For the states that count it found none more than 0.03 eV lower.", "At a charge of +4 the defect was also relaxed from the structure and spin that it has in DD-RSH-CAM, which gave no clearly lower state that it holds tightly.", "With r²SCAN, VASP also relaxed the states that are stable or nearly so in a larger supercell, of 160 atoms whose images lie 14.4 Å apart, and corrected them likewise. That changed their energies by +0.08 eV at +3, +0.12 eV at +2, −0.09 eV at +1, +0.10 eV at 0, +0.03 eV at −1 and −0.06 eV at −2. HSE06 wasn't run in that cell, and its energies at those charges are given the same changes. A still larger cell might move a level by up to as much again, either way. Any other charge takes the change of the nearest one that was repeated without a trapped carrier. Where its own hole is spread and not trapped, that state takes the change of the one without it.", "As the Fermi level rises through the gap, the defect's charge seems to go from +4 to +1, then −2. (+4/+1) isn't settled, and came out 0.21 eV above the valence-band top and 2.39 eV below the conduction-band bottom. It takes more than one electron at once (negative U), and there the charge +3 lies 0.08 eV higher and +2 lies 0.24 eV higher. (+1/−2) lies 1.20 eV above the valence-band top and 1.40 eV below the conduction-band bottom. It takes more than one electron at once (negative U), and there the charge 0 lies 0.32 eV higher and −1 lies 0.03 eV higher.", "Counting from the valence-band top, the study from r²SCAN's energies, in the same gap, has (+3/+1) at 0.19 eV; (+1/0) at 0.92 eV; (0/−1) unsettled at 0.95 eV; (−1/−2) at 1.46 eV. That study's energy at a charge of −1 isn't plain r²SCAN's, whose self-interaction tends to spread a carrier. The trapped hole's energy is taken from its orbital, as calculated in the same structure without that carrier. Not all of that study's levels are settled.", "At a charge of −2, it has 6 O at 2.51 Å, where In had 6 O at 2.18 Å. At a charge of +1, with one unpaired electron and 92% of the atoms' spin on two O, it has 6 O at 2.37 to 2.82 Å, where In had 6 O at 2.18 Å, and lies 0.9 Å off the site, and one O atom has moved 1.5 Å off its site, and two O have formed a bond of 1.31 Å. At a charge of +4, it has 6 O at 2.40 to 2.86 Å, where In had 6 O at 2.18 Å (of which 2 O are now 2.97 to 3.02 Å away), and lies 1.3 Å off the site, and 2 O atoms have moved 1.7 to 2.2 Å off their sites, and two O have formed a bond of 1.37 Å.", "At a charge of +2 it can rearrange, but the best such structure that was found misses being stable by 0.24 eV where it comes nearest: it has 6 O at 2.40 to 2.92 Å, where In had 6 O at 2.18 Å, and lies 0.9 Å off the site, and one O atom has moved 2.0 Å off its site, and two O have formed a bond of 1.39 Å.", "The defect's own relaxation in HSE06 gained 2.08 eV at +4, 0.10 eV at +3, 1.26 eV at +2, 0.13 eV at +1, 0.72 eV at 0, 0.04 eV at −1 and 0.01 eV at −2. With self-interaction taken out, the study in r²SCAN traps a hole 1.46 eV from the valence-band top, at a charge of −1. Methods can differ by half an eV or more on such a carrier, even on one structure.", "The following capture's numbers are only for information, and aren't settled, since one of its two states isn't counted as stable. At a charge of −1 the defect can capture an electron from the conduction-band bottom, which frees 1.44 eV. Of that relaxation, 0.26 eV is the correction for the cell's size, mostly for the ions' polarisation beyond it. The motion and its forces are only those within the cell. By the forces that set off that motion, the phonons' mean energy is 46 meV, and so the Huang–Rhys factor is 24. That makes the band 0.53 eV wide at half its height in the cold, and 0.63 eV at 300 K. The two states' parabolas cross 0.03 eV up, which is the classical barrier to capture without light. Any error in HSE06's gap passes into these energies. This capture is at the level (−1/−2), 1.17 eV above the valence-band top and 1.44 eV below the conduction-band bottom. That isn't among the levels above, since the state at a charge of −1 misses being stable by 0.03 eV where it comes nearest. In that state, with one unpaired electron and 73% of the atoms' spin on one O, it has 6 O at 2.49 to 2.53 Å, where In had 6 O at 2.18 Å.", "That near the valence-band top, and at so high a charge, (+4/+1) may not lie in the gap at all, given the error of the correction for the cell's size.", "HSE06 often makes so wide a gap too narrow, by a few tenths of an eV or, in the widest, by over 2 eV, so levels may lie further from one edge or both than is given, and one just inside the true gap may be missed.", "The search can miss holes that are trapped on separate anions, and the hybrid was given a further start for them only where its notes say so, on one choice of atoms. So a state with several holes may lie lower than any here, by some tenths of an eV or more, which would move or add levels on the valence band's side.", "This K has no valence electron left to give once the defect's charge is −2, so at +4 the further holes are on the host's atoms."], "on DD-RSH-CAM": ["Our DFT code then relaxed the perfect cell and nine of the defect's structures in DD-RSH-CAM, on the same lattice. The perfect cell's atoms moved by up to 0.01 Å, which gained 0.03 eV, and the defect's structures were given the same moves beforehand. The valence-band top and the gap of 3.68 eV are DD-RSH-CAM's by our DFT code for the crystal's own cell, whose atoms were relaxed likewise, but on a k-mesh and with its symmetry kept. That hardly changed the gap. DD-RSH-CAM's share of exact exchange falls from 100% at short range to 23% at long range, which is the inverse of the crystal's electronic permittivity, and is half way between at 0.3 Å.", "The study in r²SCAN has these doubts. The closed shell at a charge of +2 came out unstable beside a stable open one, from whose structure it may not have been started. So a lower form or spin of it may have been missed, and its energy and levels aren't settled. At a charge of +3, some of the holes are in a bond between the host's own O atoms. In r²SCAN the lowest such bond that we found in the perfect crystal, calculated likewise, has its own level (+2/0) 0.33 eV above the valence-band top. The defect's state in r²SCAN lies 0.27 eV higher than it would with such holes in such bonds far away, so they are taken as the host's, and that method counts no charge from +3 up. By this method a hole also traps itself in the perfect crystal, by 0.34 eV, so no more than the rest of its depth binds it to the defect. Whether a charge more positive than +2 is stable isn't known, since that turns on an energy that this method can't give. The hybrid started only from its structures and what those became in the other hybrid, so a level beside a charge of +2 isn't settled here either.", "A charge of +4 isn't counted, since its last carriers may belong to the host, and stay near the defect only in so small a cell. But it may be a real state of the defect.", "At each structure's end our DFT code searched for a lower electronic state, with the net spin free. The atoms were held in that search, so it can miss a state that is lower only once they have moved. For the states that count it found none more than 0.03 eV lower.", "At a charge of +4 the defect was also relaxed from the structure and spin that it has in HSE06, which gave no clearly lower state that it holds tightly.", "With r²SCAN, VASP also relaxed the states that are stable or nearly so in a larger supercell, of 160 atoms whose images lie 14.4 Å apart, and corrected them likewise. That changed their energies by +0.08 eV at +3, +0.12 eV at +2, −0.09 eV at +1, +0.10 eV at 0, +0.03 eV at −1 and −0.06 eV at −2. DD-RSH-CAM wasn't run in that cell, and its energies at those charges are given the same changes. A still larger cell might move a level by up to as much again, either way. Any other charge takes the change of the nearest one that was repeated without a trapped carrier. Where its own hole is spread and not trapped, that state takes the change of the one without it.", "As the Fermi level rises through the gap, the defect's charge seems to go from +4 to +1, then −1, then −2. (+4/+1) isn't settled, and came out 1.07 eV above the valence-band top and 2.60 eV below the conduction-band bottom. It takes more than one electron at once (negative U), and there the charge +3 lies 0.01 eV higher and +2 lies 0.41 eV higher. (+1/−1) lies 2.01 eV above the valence-band top and 1.67 eV below the conduction-band bottom. It takes more than one electron at once, but there the charge 0 lies 0.02 eV higher, so near that a negative U isn't shown. (−1/−2) lies 2.25 eV above the valence-band top and 1.42 eV below the conduction-band bottom.", "Counting from the valence-band top, the study from r²SCAN's energies, in HSE06's gap of 2.6 eV, has (+3/+1) at 0.19 eV; (+1/0) at 0.92 eV; (0/−1) unsettled at 0.95 eV; (−1/−2) at 1.46 eV. That puts (+3/+1) 2.42 eV, (+1/0) 1.69 eV and (−1/−2) 1.14 eV below HSE06's conduction-band bottom. That study's energy at a charge of −1 isn't plain r²SCAN's, whose self-interaction tends to spread a carrier. The trapped hole's energy is taken from its orbital, as calculated in the same structure without that carrier. Not all of that study's levels are settled.", "At a charge of −2, it has 6 O at 2.52 Å, where In had 6 O at 2.18 Å. At a charge of −1, with one unpaired electron and 86% of the atoms' spin on one O, it has 6 O at 2.50 to 2.54 Å, where In had 6 O at 2.18 Å. At a charge of +1, with one unpaired electron and 95% of the atoms' spin on two O, it has 6 O at 2.38 to 2.83 Å, where In had 6 O at 2.18 Å, and lies 0.8 Å off the site, and one O atom has moved 1.6 Å off its site, and two O have formed a bond of 1.29 Å. At a charge of +4, it has 6 O at 2.41 to 2.94 Å, where In had 6 O at 2.18 Å (of which 1 O is now 3.11 Å away), and lies 0.9 Å off the site, and one O atom has moved 2.0 Å off its site, and two O have formed a bond of 1.39 Å.", "At a charge of +2 it can rearrange, but the best such structure that was found misses being stable by 0.41 eV where it comes nearest: it has 6 O at 2.40 to 2.92 Å, where In had 6 O at 2.18 Å, and lies 0.9 Å off the site, and one O atom has moved 2.0 Å off its site, and two O have formed a bond of 1.38 Å.", "The defect's own relaxation in DD-RSH-CAM gained 3.27 eV at +4, 0.27 eV at +3, 2.13 eV at +2, 0.26 eV at +1, 1.25 eV at 0, 0.09 eV at −1 and 0.03 eV at −2. With self-interaction taken out, the study in r²SCAN traps a hole 1.46 eV from the valence-band top, at a charge of −1. Methods can differ by half an eV or more on such a carrier, even on one structure.", "The following capture's numbers are only for information, and aren't settled, since one of its two states isn't counted as stable. At a charge of −1 the defect can capture a hole from the valence-band top, which frees 1.99 eV. The atoms then move, by 3.4 amu^½ Å in mass-weighted distance, and give 1.17 eV to phonons, so the emission peaks at 0.82 eV. Of that relaxation, 0.25 eV is the correction for the cell's size, mostly for the ions' polarisation beyond it. The motion and its forces are only those within the cell. By the forces that set off that motion, the phonons' mean energy is 43 meV, and so the Huang–Rhys factor is 27. That makes the band 0.53 eV wide at half its height in the cold, and 0.64 eV at 300 K. The two states' parabolas cross 0.14 eV up, which is the classical barrier to capture without light. Any error in DD-RSH-CAM's gap passes into these energies. This capture is at the level (0/−1), 1.99 eV above the valence-band top and 1.69 eV below the conduction-band bottom. That isn't among the levels above, since the state at a charge of 0 misses being stable by 0.02 eV where it comes nearest. In that state, with two unpaired electrons and 86% of the atoms' spin on two O, it has 6 O at 2.49 to 2.55 Å, where In had 6 O at 2.18 Å.", "In our tests on oxides of Zn, Cd or main-group metals, DD-RSH-CAM's gap was usually wider than the measured one, in nine of them by 0.7 eV on average. So this gap may be too wide, and levels may lie nearer one edge or both than is given.", "The search can miss holes that are trapped on separate anions, and the hybrid was given a further start for them only where its notes say so, on one choice of atoms. So a state with several holes may lie lower than any here, by some tenths of an eV or more, which would move or add levels on the valence band's side.", "This K has no valence electron left to give once the defect's charge is −2, so at +4 the further holes are on the host's atoms."]}, "run_times": ["HSE06 single point, with a search for lower states, in our DFT code, 2 runs (80 atoms): 11 to 14 s each on one H100.", "HSE06 relaxation, with a search for lower states, in our DFT code, 5 runs (80 atoms): 13 to 48 s each on one H200.", "HSE06 band edges of the host in our DFT code (40 atoms): 54 s on 16 vCPUs (AMD EPYC).", "HSE06 relaxation of the host's own cell in our DFT code (40 atoms): 105 s on 8 vCPUs (AMD EPYC).", "HSE06 band edges of the host in our DFT code (40 atoms): 225 s on 8 vCPUs (Intel Xeon).", "HSE06 relaxation, with a search for lower states, in our DFT code, 5 runs (80 atoms): 30 to 45 s each on one H100.", "DD-RSH-CAM single point, with a search for lower states, in our DFT code (80 atoms): 454 s on 8 vCPUs (AMD EPYC).", "DD-RSH-CAM relaxation, with a search for lower states, in our DFT code (80 atoms): 398 s on 8 vCPUs (AMD EPYC).", "DD-RSH-CAM band edges of the host in our DFT code (40 atoms): 102 s on 16 vCPUs (AMD EPYC).", "DD-RSH-CAM relaxation of the host's own cell in our DFT code (40 atoms): 226 s on 8 vCPUs (Intel Xeon).", "DD-RSH-CAM band edges of the host in our DFT code (40 atoms): 318 s on 8 vCPUs (AMD EPYC).", "DD-RSH-CAM relaxation, with a search for lower states, in our DFT code, 10 runs (80 atoms): 21 to 80 s each on one H100.", "DD-RSH-CAM single point, with a search for lower states, in our DFT code (80 atoms): 38 s on one H100.", "HSE06 single point of a reference in our DFT code, 2 runs (1 atoms): 16 to 26 s each on 8 vCPUs (AMD EPYC).", "r²SCAN single point, with a search for lower states, in our DFT code, 6 runs (80 atoms): 42 to 222 s each on 8 vCPUs (AMD EPYC, Intel Xeon).", "r²SCAN single point of a reference in our DFT code, 2 runs (1 atoms): 4 s each on 8 vCPUs (AMD EPYC)."]}